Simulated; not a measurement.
{"formula": "Ti5As3", "space_group": "P6_3/mcm", "property": "magnetic ground state among collinear orders", "method": {"name": "r²SCAN", "program": "dft", "known_error": "On metals with no moment on V to Ni or in an f shell in our tests, it told rightly whether a magnet has a net moment or is an antiferromagnet in 4 of 7, gave moments to 7 of 18 that have no magnetic order, and made weak magnets' moments several times too large. Its competing phases and elements may have used any of our builds. Put on one zero, their energies agreed within 0.13 meV per atom in nine of ten, but about one magnetic run in fifty ended in another state."}, "notes": ["The moments are spins alone, and a site's is that within a sphere whose radius is about 0.4 of its atom's shortest bond.", "A label such as Ti2 counts that element's sites, in the structure's order.", "The polarisation is averaged over about 0.1 eV."], "caution": "Some of these results are doubtful; see the notes after them.", "structure": {"cell": {"a": 7.53, "c": 5.168}, "sites": [["Ti", "4d", "1/3", "2/3", 0], ["Ti", "6g", 0.2586, 0, 0.25], ["As", "6g", 0.6175, 0, 0.25]], "relaxed_in": "r²SCAN", "starting_structure": "a calculated one from the Materials Project"}, "values": {"magnetic_order": "ferromagnetic", "kind_of_order_is_decided_in_this_method": false, "net_moment_μB_per_formula_unit": 1.44, "magnetisation_T": 0.13, "site_moments_μB": {"Ti2": 0.36}, "spin_polarisation_at_fermi_level_percent": 29, "list_of_orders": [{"order": "parallel spins", "energy_meV_per_magnetic_atom": 0}, {"order": "spins opposed in none of the Ti2–Ti2 pairs at 3.24 Å and 2/3 at 4.46 Å", "energy_meV_per_magnetic_atom": 3.5}, {"order": "spins opposed in 2/3 of the Ti2–Ti2 pairs at 3.24 Å and none at 4.46 Å", "energy_meV_per_magnetic_atom": 9.6}, {"order": "spins opposed in all of the Ti2–Ti2 pairs at 3.24 Å and none at 4.46 Å (0.3 μB on only 2/3 of the Ti)", "energy_meV_per_magnetic_atom": 9.7}]}, "ground_state": {"method": "r²SCAN", "program": "dft", "energy_above_hull_meV_per_atom": 38}, "notes_on_the_results": {"notes": ["By their coarse meshes of k-points, the list's energies can be several meV off.", "Another structure of this formula, one from the Materials Project in space group Pnma, lies 14 meV per atom below the crystal.", "The magnetic order is undecided, since the lowest states are too close to rank with confidence. One of them has opposed spins and no net moment, and the values are for another. DFT often gives a metal weak moments that the real one lacks, so this one's may not be real.", "This is the lowest state found from 12 collinear starts. The list's distances and energies, per magnetic atom, are from rougher runs with fewer k-points, on the structure relaxed from parallel spins. With the two compared states relaxed and with the full k-points, the best other state lies 2.6 meV per magnetic atom higher. The list leaves out the state without moments, which lies at +18.5. The atoms that count as magnetic here are 3/5 of the Ti."]}}